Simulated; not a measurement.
{"series": "V through openings in monolayer 1T-HfSe₂", "what_changes": "the opening", "about": "These values are gathered from the members' own records, and the series may have further members that aren't given here. A pair of members is compared in the methods that have both. The methods disagree on it if two put it in opposite orders, each by more than any stated margin, and it's otherwise too close to tell if one is within that margin. Signs are counted likewise. A percentage is null where the mean size is within the margin. Agreement between methods doesn't show that they're right.", "quantities": [{"quantity": "the barrier for one neutral atom to pass through, from where it lands on the upper face (0 where it falls into the opening; a low one can hide a deep trap, as it leaves out the energy to get away), in eV", "methods_and_checks": ["Plane-wave PAW DFT in our DFT code, on a neutral, free-standing sheet. r²SCAN+rVV10 (in TaS₂ and NbS₂, rev-vdW-DF2) relaxed the minima and paths, which the learned potential PET-MAD-S 1.6 proposed, and the other functionals are single points at its structures. The barriers are unchecked, as we found no measured one for a metal's passage through a known opening. Against related measurements, mostly on supported sheets or bulk crystals, r²SCAN+rVV10 missed two of our marks. Taking a top under the free atom's energy plus 0.3 eV as passable, it gave 4 of 5 reported outcomes (3 of them inferred with DFT's help), but not the only one that was blocked, Au at bilayer silica. For K on graphene it gave a binding 46% (0.46 eV) stronger, and a height just over 7% lower, than those on graphite, against marks of 25% and 7%. It met our marks on 6 bond lengths in graphene's holes (1.2% off on average; 4 are EXAFS fits of N-doped carbon powders) and on adatoms' sites and magnetism (5 of 6 right, but not Co's site). The search can miss a lower path or minimum. A second one, with other random starts and twice the effort, moved 5 of 58 random cases' barriers by over 0.1 eV: one down by 0.4 eV (53%), and four up by 8 to 14%. Another learned potential led DFT to a barrier over 0.1 eV lower in 2 of 27 (by 4 to 5%), and to such a deeper minimum in 1 of 28 (by 7% of its binding). Cells about twice as large moved 10 barriers by 0.05 eV on average (1.5% of their mean, but 45% of the smallest), and their binding energies by up to 7%, though the cases that depend most on the k-mesh weren't among them. In 4 cases VASP, on the same structures, differed by up to 0.02 eV in the barrier (at most 8%) and up to 0.13 eV in the binding energy (29% of that one)."], "members": [{"member": "no defect", "note": "The finer k-mesh moved r²SCAN+rVV10's binding energy from 3.47 to 3.00 eV, so it probably depends on the cell's size too. On that mesh the guest leaves a band partly filled, which at this coverage costs an energy that a lone atom wouldn't pay.", "r²SCAN+rVV10": 2.24, "HSE06+rVV10": 2.38, "rev-vdW-DF2": 1.83, "RPBE": 1.93}, {"member": "one Se vacancy in the upper face", "note": "The finer k-mesh moved r²SCAN+rVV10's barrier from 1.63 to 1.91 eV, so it probably depends on the cell's size too. On that mesh the guest leaves a band partly filled, which at this coverage costs an energy that a lone atom wouldn't pay.", "r²SCAN+rVV10": 1.91, "HSE06+rVV10": 2.1, "rev-vdW-DF2": 1.25, "RPBE": 1.48}, {"member": "two Se vacancies, one in each face and as close as they can be", "note": "From above the atom can stop at a height of 1.8 Å, but a way that never rises more than 0.1 eV above that leads on to a minimum that is 0.08 eV lower, in r²SCAN+rVV10 on the coarser k-mesh, if the spin changes freely. So that minimum is taken as the landing. The top is a crossing of two electronic states, and not a smooth saddle. Other functionals would put that crossing elsewhere, so their single points there are probably too low. The finer k-mesh moved r²SCAN+rVV10's barrier from 1.09 to 1.33 eV, so it probably depends on the cell's size too. On that mesh the guest leaves a band partly filled, which at this coverage costs an energy that a lone atom wouldn't pay. ", "r²SCAN+rVV10": 1.33, "HSE06+rVV10": 1.24, "rev-vdW-DF2": 0.83, "RPBE": 1.04}], "agreement": {"margin": 0.1, "all methods": {"on_each_member's_sign": {"agree": 3, "disagree": 0}, "on_each_pair's_order": {"agree": 3, "disagree": 0}}, "HSE06+rVV10 against r²SCAN+rVV10": {"on_each_member's_sign": {"agree": 3, "disagree": 0}, "on_each_pair's_order": {"agree": 3, "disagree": 0}, "mean_difference": 0.08, "mean_absolute_difference_as_percent_of_the_mean_size": 7.7, "mean_absolute_difference_in_changes_between_members_as_percent_of_their_mean_size": 30.8}, "rev-vdW-DF2 against r²SCAN+rVV10": {"on_each_member's_sign": {"agree": 3, "disagree": 0}, "on_each_pair's_order": {"agree": 3, "disagree": 0}, "mean_difference": -0.523, "mean_absolute_difference_as_percent_of_the_mean_size": 28.6, "mean_absolute_difference_in_changes_between_members_as_percent_of_their_mean_size": 27.5}, "RPBE against r²SCAN+rVV10": {"on_each_member's_sign": {"agree": 3, "disagree": 0}, "on_each_pair's_order": {"agree": 3, "disagree": 0}, "mean_difference": -0.343, "mean_absolute_difference_as_percent_of_the_mean_size": 18.8, "mean_absolute_difference_in_changes_between_members_as_percent_of_their_mean_size": 15.4}}}, {"quantity": "the atom's binding energy in the deepest minimum that was found at the opening with the sheet's atoms in their places, from the free atom (positive where it binds), in eV", "methods_and_checks": ["Plane-wave PAW DFT in our DFT code, on a neutral, free-standing sheet. r²SCAN+rVV10 (in TaS₂ and NbS₂, rev-vdW-DF2) relaxed the minima and paths, which the learned potential PET-MAD-S 1.6 proposed, and the other functionals are single points at its structures. The barriers are unchecked, as we found no measured one for a metal's passage through a known opening. Against related measurements, mostly on supported sheets or bulk crystals, r²SCAN+rVV10 missed two of our marks. Taking a top under the free atom's energy plus 0.3 eV as passable, it gave 4 of 5 reported outcomes (3 of them inferred with DFT's help), but not the only one that was blocked, Au at bilayer silica. For K on graphene it gave a binding 46% (0.46 eV) stronger, and a height just over 7% lower, than those on graphite, against marks of 25% and 7%. It met our marks on 6 bond lengths in graphene's holes (1.2% off on average; 4 are EXAFS fits of N-doped carbon powders) and on adatoms' sites and magnetism (5 of 6 right, but not Co's site). The search can miss a lower path or minimum. A second one, with other random starts and twice the effort, moved 5 of 58 random cases' barriers by over 0.1 eV: one down by 0.4 eV (53%), and four up by 8 to 14%. Another learned potential led DFT to a barrier over 0.1 eV lower in 2 of 27 (by 4 to 5%), and to such a deeper minimum in 1 of 28 (by 7% of its binding). Cells about twice as large moved 10 barriers by 0.05 eV on average (1.5% of their mean, but 45% of the smallest), and their binding energies by up to 7%, though the cases that depend most on the k-mesh weren't among them. In 4 cases VASP, on the same structures, differed by up to 0.02 eV in the barrier (at most 8%) and up to 0.13 eV in the binding energy (29% of that one)."], "members": [{"member": "no defect", "note": "The finer k-mesh moved r²SCAN+rVV10's binding energy from 3.47 to 3.00 eV, so it probably depends on the cell's size too. On that mesh the guest leaves a band partly filled, which at this coverage costs an energy that a lone atom wouldn't pay.", "r²SCAN+rVV10": 3.0, "HSE06+rVV10": 2.7, "rev-vdW-DF2": 3.59, "RPBE": 3.0}, {"member": "one Se vacancy in the upper face", "note": "The finer k-mesh moved r²SCAN+rVV10's barrier from 1.63 to 1.91 eV, so it probably depends on the cell's size too. On that mesh the guest leaves a band partly filled, which at this coverage costs an energy that a lone atom wouldn't pay.", "r²SCAN+rVV10": 3.35, "HSE06+rVV10": 2.95, "rev-vdW-DF2": 3.92, "RPBE": 3.27}, {"member": "two Se vacancies, one in each face and as close as they can be", "note": "The top is a crossing of two electronic states, and not a smooth saddle. Other functionals would put that crossing elsewhere, so their single points there are probably too low. The finer k-mesh moved r²SCAN+rVV10's barrier from 1.09 to 1.33 eV, so it probably depends on the cell's size too. On that mesh the guest leaves a band partly filled, which at this coverage costs an energy that a lone atom wouldn't pay. ", "r²SCAN+rVV10": 3.85, "HSE06+rVV10": 3.53, "rev-vdW-DF2": 3.91, "RPBE": 3.37}], "agreement": {"margin": 0.1, "all methods": {"on_each_member's_sign": {"agree": 3, "disagree": 0}, "on_each_pair's_order": {"agree": 2, "disagree": 0, "too_close_to_tell": 1}}, "HSE06+rVV10 against r²SCAN+rVV10": {"on_each_member's_sign": {"agree": 3, "disagree": 0}, "on_each_pair's_order": {"agree": 3, "disagree": 0}, "mean_difference": -0.34, "mean_absolute_difference_as_percent_of_the_mean_size": 10.0, "mean_absolute_difference_in_changes_between_members_as_percent_of_their_mean_size": 11.8}, "rev-vdW-DF2 against r²SCAN+rVV10": {"on_each_member's_sign": {"agree": 3, "disagree": 0}, "on_each_pair's_order": {"agree": 2, "disagree": 0, "too_close_to_tell": 1}, "mean_difference": 0.407, "mean_absolute_difference_as_percent_of_the_mean_size": 12.0, "mean_absolute_difference_in_changes_between_members_as_percent_of_their_mean_size": 62.4}, "RPBE against r²SCAN+rVV10": {"on_each_member's_sign": {"agree": 3, "disagree": 0}, "on_each_pair's_order": {"agree": 2, "disagree": 0, "too_close_to_tell": 1}, "mean_difference": -0.187, "mean_absolute_difference_as_percent_of_the_mean_size": 5.5, "mean_absolute_difference_in_changes_between_members_as_percent_of_their_mean_size": 56.5}}}]}